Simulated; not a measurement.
{"formula": "Cs2RbPu3F12", "space_group": "R-3m", "property": "refractive index and optical absorption", "method": {"name": "r²SCAN by independent particles, moved to HSE06's gap, without excitons, local fields, phonons or spin–orbit coupling", "program": "dft", "known_error": "We have no test on magnets, and in our tests on 54 other crystals with direct gaps over 1.2 eV, it missed the refractive index measured below the gap by 3% on average."}, "notes": ["Spin–orbit coupling, which is left out, splits a partly filled f shell, and may change the gap and this spectrum markedly.", "The onsets share the error of HSE06's gap. We have no test on such magnets, and in our tests on four magnetic dioxides of actinides HSE06 missed the measured gap by 0.3 eV on average.", "Coordinates of k are in the reciprocal axes of the conventional cell.", "The remaining notes are on the crystal's structure and ground state.", "A partly filled 5f shell has several states in r²SCAN, and a calculation can end in one that is up to 0.1 eV per atom above the lowest, with another gap and another ranking of the magnetic orders.", "r²SCAN puts the filled 5f levels of plutonium too high and the empty ones too low, so the real gap may be much wider than r²SCAN's, as it was by 1.5 to 2 eV in our tests of three dioxides.", "With spin–orbit coupling a gap in r²SCAN is usually too narrow, so it needn't be nearer the real one than the gap without.", "r²SCAN can choose the wrong magnetic order, or give one to a crystal that really has none."], "caution": "Some of these results are doubtful; see the notes after them.", "values": {"refractive_index_at_long_wavelengths": 1.46, "electronic_permittivity": 2.14, "refractive_index_at_589_nm": 1.48, "birefringence_at_long_wavelengths": 0.013, "birefringence_at_589_nm": 0.005, "abbe_number": 30, "onset_of_direct_absorption_at_1_per_μm_eV": 3.12, "onset_above_band_gap_eV": 0.0, "onset_of_direct_absorption_at_10_per_μm_eV": 4.3, "direct_absorption_at_589_nm_per_μm": 0, "efficiency_of_an_ideal_solar_cell_0.5_μm_thick_by_direct_absorption_percent": 1.9}, "structure": {"cell": {"a": 8.757, "c": 19.549}, "sites": [["Cs", "6c", 0, 0, 0.3736], ["Rb", "3a", 0, 0, 0], ["Pu", "9d", 0.5, 0, 0.5], ["F", "18h", 0.12, 0.88, 0.1392], ["F", "18h", 0.143, 0.857, 0.7218]], "relaxed_in": "r²SCAN", "starting_structure": "a calculated one from the Alexandria database"}, "ground_state": {"method": "r²SCAN", "program": "dft", "energy_above_hull_meV_per_atom": 130, "magnetic_order": "ferromagnetic", "kind_of_order_is_decided_in_this_method": false}, "notes_on_the_results": {"notes": ["Every transition is moved up by 2.15 eV, which makes the least direct gap 3.12 eV, as in HSE06. That is also its band gap, to within 0.02 eV.", "The transition across r²SCAN's least direct gap, at a point near k = (0.32, 0.32, 0), is forbidden or nearly so: its Kane energy 2|p|²/m is under 0.01 eV. No transition at that point up to 3.0 eV higher has a mean Kane energy of 1 eV.", "Some polarisation reaches 1 per μm at 3.12 eV, but from 3.92 to 4.23 eV none does, and only at 5.18 eV do they all. By axis, it is first reached at 3.12 eV across c and 5.18 eV along c. In between, the strongest absorption falls back to 0.01 per μm, at 3.34 eV.", "Up to 10 eV, the mean ε₂, smoothed by 0.1 eV, has peaks of 0.33 at 3.5 eV, 0.32 at 4.3 eV, 0.54 at 7.2 eV and 1.2 at 9.7 eV.", "Sunlight (AM1.5G) offers 1.3 mA/cm² above the band gap of 3.11 eV, of which a film 500 nm thick on a mirror, with no reflection at its front, absorbs 0.7. With only the radiative loss of a perfect absorber with that gap, a film's efficiency would be 1.9%. That is as uncertain as the absorption near the edge.", "The shift exceeds the gap that it corrects, so the strength of the absorption near the edge is uncertain. Where that absorption is strong, the index is uncertain too, even at long wavelengths. In a magnet one shift for all transitions is crude, and those within an ion's own shell, which colour many such crystals, are missing. With Pu, spin–orbit coupling could lower the edge by anything from almost nothing to about 1.2 eV, and no value from this spectrum is corrected for that. If p, d or f levels of Pu form a band edge, spin–orbit coupling mixes them, which can brighten a weak or forbidden transition, though not one that parity forbids, and can shrink the spread between polarisations. r²SCAN misplaces the f levels of Pu, so the transitions from or to them are unreliable.", "A weaker band lies below the main absorption, and the onset at 1 per μm may be either's.", "The remaining notes are on the crystal's structure and ground state.", "The ground state's moments on plutonium are the spins alone, without the orbital moments that spin–orbit coupling brings. The real moments on plutonium, and their order, may be quite different, or they may vanish.", "The magnetic order is undecided, since the lowest states are too close to rank with confidence."]}, "run_times": {"this_property": ["HSE06 single point with band energies (18 atoms, 3×3×3 k-mesh, bands at 3 k-points, spin-polarised): 4.8 min on 16 vCPUs (Intel Xeon).", "HSE06 single point with band energies (18 atoms, 3×3×3 k-mesh, bands at 3 k-points, spin-polarised): 3.0 min on 32 vCPUs (Intel Xeon).", "PBEsol+U single point, 2 runs (18 atoms, 9 k-points, spin-polarised): 15 to 32 s each on 4 vCPUs (Intel Xeon).", "PBEsol+U search for the lowest filling of the orbitals (18 atoms, 9 k-points, spin-polarised, light settings): 3.2 min on 4 vCPUs (Intel Xeon).", "r²SCAN single point with independent-particle optics, 2 runs (18 atoms, 98 k-points, spin-polarised): 33 s (1 k-point for the optics, 63 empty bands) and 7.5 min (116 empty bands, k·p interpolation between the k-points) on 16 vCPUs.", "Together these used 5.3 vCPU-hours."]}}